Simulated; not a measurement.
{"formula": "Nb3MoMn8", "space_group": "P1", "property": "magnetic ground state among collinear orders", "method": {"name": "r²SCAN", "program": "dft", "known_error": "On metals of V to Ni other than oxides and halides in our tests, it told rightly whether a magnet has a net moment or is an antiferromagnet in 82 of 96, made strong magnets' net moments 14% too large on average, and gave moments to 13 of 22 that have no magnetic order. Its competing phases and elements may have used any of our builds. Put on one zero, their energies agreed within 0.13 meV per atom in nine of ten, but about one magnetic run in fifty ended in another state."}, "notes": ["The moments are spins alone, and a site's is that within a sphere whose radius is about 0.4 of its atom's shortest bond.", "A label such as Nb3 counts that element's sites, in the structure's order.", "Plain r²SCAN's moments in the antiferromagnetic metals that we tested were about right where the measured ones are large, but 1 to 2 μB too high where those are about 2 μB or less. Plain r²SCAN also gives moments, small or large, to many metals that have no magnetic order."], "caution": "Some of these results are doubtful; see the notes after them.", "values": {"magnetic_order": "antiferromagnetic", "kind_of_order_is_decided_in_this_method": true, "net_moment_μB_per_formula_unit": 0.0, "site_moments_μB": {"Nb3": [0.12, -0.12], "Mo": [0.05, -0.05], "Mn4": [2.84, -2.84], "Mn5": [2.94, -2.94], "Mn6": [2.84, -2.84], "Mn7": [2.9, -2.9], "Mn1": [2.88, -2.88], "Mn3": [2.92, -2.92], "Mn2": [2.93, -2.93], "Mn8": [2.86, -2.86]}, "list_of_orders": [{"order": "the ground state's order (spins opposed in 2/3 of the Mn–Mn pairs at 2.41 Å, 3/4 at 2.49 Å, 1/3 at 2.56 Å, 2/5 at 4.27 Å and 5/9 at 4.30 Å)", "energy_meV_per_magnetic_atom": -118}, {"order": "spins opposed in 2/3 of the Mn–Mn pairs at 2.41 Å, 3/4 at 2.49 Å, none at 2.56 Å, 53% at 4.27 Å and 4/9 at 4.30 Å", "energy_meV_per_magnetic_atom": -109}, {"order": "spins opposed in 2/3 of the Mn–Mn pairs at 2.41 Å, 2/3 at 2.49 Å, 2/3 at 2.56 Å, 1/3 at 4.27 Å and 1/3 at 4.30 Å", "energy_meV_per_magnetic_atom": -106}, {"order": "spins opposed in 2/3 of the Mn–Mn pairs at 2.41 Å, 2/3 at 2.49 Å, 2/3 at 2.56 Å, 3/5 at 4.27 Å and 5/9 at 4.30 Å", "energy_meV_per_magnetic_atom": -102}, {"order": "spins opposed in none of the Mn–Mn pairs at 2.41 Å, half at 2.49 Å, none at 2.56 Å, 2/5 at 4.27 Å and none at 4.30 Å", "energy_meV_per_magnetic_atom": 0}]}, "structure": {"cell": {"a": 4.949, "b": 4.974, "c": 8.045, "alpha": 90.74, "beta": 90.03, "gamma": 119.49}, "sites": [["Nb", "1a", 0, 0, 0], ["Nb", "1a", 0.0174, 0.0271, 0.3755], ["Nb", "1a", 0.6597, 0.3172, 0.8614], ["Mo", "1a", 0.6691, 0.3275, 0.5036], ["Mn", "1a", 0.0053, 0.5055, 0.1872], ["Mn", "1a", 0.1731, 0.8346, 0.68], ["Mn", "1a", 0.1818, 0.3468, 0.6904], ["Mn", "1a", 0.3476, 0.6736, 0.945], ["Mn", "1a", 0.3542, 0.679, 0.431], ["Mn", "1a", 0.515, 0.0159, 0.1882], ["Mn", "1a", 0.5267, 0.4953, 0.1897], ["Mn", "1a", 0.7017, 0.8469, 0.6845]], "relaxed_in": "r²SCAN", "starting_structure": "a calculated one from the Alexandria database"}, "ground_state": {"method": "r²SCAN", "program": "dft", "energy_above_hull_meV_per_atom": 47}, "notes_on_the_results": {"notes": ["By their coarse meshes of k-points, the list's energies can be several meV off.", "The crystal's relaxation began in space group P3m1 with 12 atoms in the primitive cell, and didn't keep that symmetry.", "Spins are opposed in all of the Mn1–Mn7 pairs at 2.34 Å and in all of the Mn6–Mn7 pairs at 2.36 Å.", "This is the lowest state found from 70 collinear starts. The list's distances and energies, per Mn, are from rougher runs with fewer k-points, on one structure close to the final one. With the two compared states relaxed and with the full k-points, this state lies 69 meV per Mn below the state that parallel spins led to. Some spins of a parallel start turned over by themselves, so there is no relaxed parallel state to compare with. The list leaves out further states, from −93 up.", "By our own fit to the orders' energies, the couplings compete. So a non-collinear order, which this search leaves out, may be lower."]}}